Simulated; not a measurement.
{"formula": "Bi3HfNbO9", "space_group": "P2_1", "property": "electric field gradients and quadrupole couplings", "method": {"name": "r²SCAN", "program": "dft", "known_error": "In our tests on 74 crystals, 83 quadrupole couplings of various elements lay typically 10% from the measured ones, and within 25% four times in five, though small ones can be far off."}, "notes": ["The gradients are for atoms at rest. Vzz is the tensor's principal value of largest size. A coupling is the size of eQVzz/h, for the isotope's tabulated quadrupole moment Q (Stone, IAEA, INDC(NDS)-0833, 2021, and for Bi arXiv:2503.19488). A site's number counts its element's sites in the structure's order. The gradients are calculated with harder PAW data than usual, which can change the gradients at elements other than Bi by about a tenth.", "Spin–orbit coupling is left out, which can move the gradients at and beside Bi and Hf. In our tests it moved some heavy elements' by next to nothing, and Bi's in Bi₂Se₃ by over half.", "The remaining notes are on the crystal's structure and ground state.", "With spin–orbit coupling a gap in r²SCAN is usually too narrow, so it needn't be nearer the real one than the gap without."], "caution": "Some of these results are doubtful; see the notes after them.", "structure": {"cell": {"a": 5.488, "b": 5.557, "c": 13.278, "beta": 101.61}, "sites": [["Bi", "2a", 0.0135, 0, 0.0951], ["Bi", "2a", 0.2584, 0.0148, 0.4967], ["Bi", "2a", 0.4268, 0.9664, 0.8997], ["Hf", "2a", 0.3324, 0.5739, 0.6716], ["Nb", "2a", 0.1615, 0.5738, 0.3249], ["O", "2a", 0.0204, 0.81, 0.6258], ["O", "2a", 0.026, 0.5704, 0.1879], ["O", "2a", 0.0901, 0.2983, 0.6263], ["O", "2a", 0.2282, 0.7738, 0.9984], ["O", "2a", 0.2607, 0.2703, 1.0006], ["O", "2a", 0.3367, 0.6005, 0.8203], ["O", "2a", 0.3361, 0.616, 0.503], ["O", "2a", 0.3509, 0.8874, 0.3324], ["O", "2a", 0.4673, 0.3996, 0.3312]], "relaxed_in": "r²SCAN", "starting_structure": "a guess, made by putting other elements into another crystal's structure, and relaxing or resizing it with learned potentials"}, "values": {"sites": {"Bi1": {"Vzz_1e21_V_per_m2": -45.2, "asymmetry": 0.54, "Vzz_axis": "at 25° to its shortest bond (to O)", "isotope": "209Bi", "quadrupole_coupling_size_MHz": 461, "highest_NQR_line_MHz": 75.1}, "Bi2": {"Vzz_1e21_V_per_m2": 25.6, "asymmetry": 0.69, "Vzz_axis": "at 85° to its shortest bond (to O)", "isotope": "209Bi", "quadrupole_coupling_size_MHz": 261, "highest_NQR_line_MHz": 41.8}, "Bi3": {"Vzz_1e21_V_per_m2": -50.9, "asymmetry": 0.14, "Vzz_axis": "at 21° to its shortest bond (to O)", "isotope": "209Bi", "quadrupole_coupling_size_MHz": 519, "highest_NQR_line_MHz": 86.4}, "Hf": {"Vzz_1e21_V_per_m2": 10.5, "asymmetry": 0.82, "isotope": "177Hf", "quadrupole_coupling_size_MHz": 857, "highest_NQR_line_MHz": 170}, "Nb": {"Vzz_1e21_V_per_m2": 7.05, "asymmetry": 0.31, "isotope": "93Nb", "quadrupole_coupling_size_MHz": 54.6, "highest_NQR_line_MHz": 9.03}, "O1": {"Vzz_1e21_V_per_m2": -1.36, "asymmetry": 0.61, "isotope": "17O", "quadrupole_coupling_size_MHz": 0.842, "highest_NQR_line_MHz": 0.237}, "O2": {"Vzz_1e21_V_per_m2": -2.33, "asymmetry": 0.42, "isotope": "17O", "quadrupole_coupling_size_MHz": 1.44, "highest_NQR_line_MHz": 0.419}, "O3": {"Vzz_1e21_V_per_m2": -1.39, "asymmetry": 0.61, "isotope": "17O", "quadrupole_coupling_size_MHz": 0.858, "highest_NQR_line_MHz": 0.242}, "O4": {"Vzz_1e21_V_per_m2": -4.91, "asymmetry": 0.69, "isotope": "17O", "quadrupole_coupling_size_MHz": 3.04, "highest_NQR_line_MHz": 0.845}, "O5": {"Vzz_1e21_V_per_m2": 3.85, "asymmetry": 0.86, "isotope": "17O", "quadrupole_coupling_size_MHz": 2.38, "highest_NQR_line_MHz": 0.645}, "O6": {"Vzz_1e21_V_per_m2": 3.59, "asymmetry": 0.95, "isotope": "17O", "quadrupole_coupling_size_MHz": 2.22, "highest_NQR_line_MHz": 0.593}, "O7": {"Vzz_1e21_V_per_m2": 3.5, "asymmetry": 0.12, "isotope": "17O", "quadrupole_coupling_size_MHz": 2.17, "highest_NQR_line_MHz": 0.648}, "O8": {"Vzz_1e21_V_per_m2": -2.85, "asymmetry": 0.27, "isotope": "17O", "quadrupole_coupling_size_MHz": 1.76, "highest_NQR_line_MHz": 0.522}, "O9": {"Vzz_1e21_V_per_m2": -1.43, "asymmetry": 0.42, "isotope": "17O", "quadrupole_coupling_size_MHz": 0.888, "highest_NQR_line_MHz": 0.258}}}, "ground_state": {"method": "r²SCAN", "program": "dft", "energy_above_hull_meV_per_atom": 2, "magnetic_order": "none"}, "notes_on_the_results": {"notes": ["By Löwdin's projections, Bi1's p orbital along the axis of Vzz holds 0.63 electrons, and the two across it 0.51 each on average; Bi2's p orbital along the axis of Vzz holds 0.48 electrons, and the two across it 0.53 each on average; Bi3's p orbital along the axis of Vzz holds 0.63 electrons, and the two across it 0.50 each on average. These counts move charge from anions to cations, so they compare only between sites with like neighbours, and to about 0.03 electron. In our tests an imbalance of under 0.2 electron followed the gradient poorly.", "Where the asymmetry is near 1, Vzz's sign and axis say little.", "The remaining notes are on the crystal's structure and ground state.", "The ground state's band edges weren't searched for again with spin–orbit coupling, so its gap with that may be too wide.", "Without spin–orbit coupling, a wide gap in r²SCAN of an oxide of Bi is typically within about 10% of the measured edge of absorption."]}, "run_times": {"this_property": ["r²SCAN single point with electric field gradients (28 atoms, 112 k-points, 800 eV cutoff): 82 s on 16 vCPUs (AMD EPYC).", "r²SCAN single point (28 atoms, 112 k-points): 33 s on 16 vCPUs (AMD EPYC).", "Together these used 31 vCPU-minutes."]}}